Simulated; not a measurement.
{"formula": "Ru2HfSi", "space_group": "Fm-3m", "property": "point defect", "of": {"defect": "Al on Si's site"}, "method": {"name": "HSE06 supercell at one k-point, with the atoms held where r²SCAN left them after a search in PBEsol, and corrected for its size", "program": "VASP 6.6.1, with our DFT code for the band gap and the permittivities, and pydefect 0.10.1 for the correction"}, "notes": ["Charges from +1 to −1 were calculated, in a supercell of 52 atoms whose images lie 9.7 Å apart. There, at one mean-value k-point, away from Γ, VASP relaxed eight defect structures with PBEsol, and then, with r²SCAN, the best at each charge that the defect held. A relaxation stops, often at its first step in the second functional, once it is predicted to gain under 4 meV more in the first or 8 meV in the second, and that gain is counted. One that runs out of steps may have up to 50 meV left. The size correction (after Kumagai and Oba) uses a static permittivity of 54. Across a direct gap of only 0.43 eV that permittivity may be too large, and so the correction too small.", "This method can miss carriers that trap themselves on low-spin Co in its oxides, so it may miss one on Ru here, and a shallow level may in truth be deep.", "Only the nearest neighbours are listed, so longer bonds may be left out.", "A shallow level's depth isn't the hybrid's own, since the model takes its mass and permittivity from the study in r²SCAN.", "The remaining notes are on the crystal's structure and ground state.", "In an intermetallic compound, boride, carbide or silicide of a transition metal, the gap in r²SCAN can be too wide as well as too narrow."], "caution": "Some of these results are doubtful; see the notes after them.", "values": {"host_band_gap_eV": 0.84, "stable_charges": [0, -1], "transition_levels": [{"charges": "0/-1", "above_valence_band_eV": 0.0, "below_conduction_band_eV": 0.84, "kind": "shallow acceptor"}]}, "structure": {"cell": {"a": 6.146}, "sites": [["Ru", "8c", 0.25, 0.25, 0.25], ["Hf", "4a", 0, 0, 0], ["Si", "4b", 0.5, 0.5, 0.5]], "relaxed_in": "r²SCAN", "starting_structure": "a calculated one from the Open Quantum Materials Database"}, "ground_state": {"method": "r²SCAN", "program": "our DFT code", "energy_above_hull_meV_per_atom": 0, "magnetic_order": "none"}, "notes_on_the_results": {"notes": ["VASP then ran HSE06 on two of the defect's structures and on the perfect cell, with the atoms held. Those are the states that were stable in r²SCAN or might become so, and the hybrid hasn't tested any other charge. The valence-band top is the perfect cell's highest level, moved by r²SCAN's step from its k-point to the true top, and the gap of 0.8 eV is HSE06's by our DFT code. These values leave out spin–orbit coupling, which narrows the ground state's gap by 0.04 eV.", "As the Fermi level rises through the gap, the defect's charge goes from 0 to −1. (0/−1) is shallow: no deeper state of its hole was found, and a hydrogen-like model with a calculated band mass of 0.22 free-electron masses binds it by under 0.01 eV. No positive state was found to be stable in the gap.", "Counting from the valence-band top, the study from r²SCAN's energies, in the same gap, has (0/−1) shallow, under 0.01 eV from the valence-band top by a hydrogen-like model.", "At a charge of −1, it has 8 Ru at 2.69 Å and 6 Hf at 3.07 Å, where Si had 8 Ru at 2.66 Å and 6 Hf at 3.07 Å.", "In HSE06 some of the charge is in a band at a charge of 0, so that state is left out.", "These further numbers aren't settled. A state at a charge of 0 isn't counted, since some of the charge is in a band. If it is counted, then by HSE06's own states, at 0 and −1, (0/−1) lies 0.61 eV inside the valence band. The energy of so spread a hole depends on the cell. At its one k-point, the perfect crystal's highest filled level lies 0.84 eV below the valence-band top, and the hole gains up to 0.17 eV by exchange with itself."], "on_the_method": {"known_error": "Only two deep acceptors' levels were checked, which were 0.06 and 0.13 eV deeper than measured."}}, "run_times": {"this_property": ["Our DFT code, r²SCAN single point (4 atoms, 6×6×6 k-mesh): 5 s on 4 vCPUs (Intel Xeon).", "Our DFT code, HSE06 single point (4 atoms, 6×6×6 k-mesh): 8 s on 16 vCPUs (Intel Xeon).", "Our DFT code, r²SCAN single point with band energies (4 atoms, 7×7×7 k-mesh, bands at 4 k-points): 5 s on 4 vCPUs (Intel Xeon).", "Our DFT code, r²SCAN DFPT Γ-point phonons, permittivity and Born charges with their ground state (4 atoms, 9×9×9 k-mesh, 14×14×14 k-mesh for the density and further k-points of its own for the field's response): 35 s on 4 vCPUs (AMD EPYC).", "pydefect, finite-size charge corrections, 8 runs: 2 s each on 4 vCPUs (AMD EPYC), summing to 16 s.", "Its runs, timed or not, include those on the perfect crystal, and the semilocal search for the defect's structures."]}}